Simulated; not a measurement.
{"property": "formation energy and charge levels of a defect in a 2D semiconductor or insulator", "host": "monolayer MoSe₂ (2H)", "formula": "MoSe2", "defect": "an adatom of K", "symbol": "K_ad", "series": ["Adatoms on monolayer MoSe₂, with what is put in changing", "Monolayers with K as an adatom, with the host changing"], "method": "Plane-wave PAW DFT in our DFT code, on a free-standing monolayer that repeats only in its plane, with no symmetry and no vibrations. r²SCAN+rVV10 made 68 rough relaxations in a cell of 48 sites at one k-point, from different sites, remade bonds, random moves and net spins, and from the lowest neutral shapes among 120 relaxations in the learned potential PET-MAD and in another. r²SCAN+rVV10 relaxed the lowest few at each charge in the main cell of 108 sites at Γ, and HSE06, which has no dispersion here, relaxed the lowest few of those, and each charge's shape at the next. r²SCAN+rVV10 also tried HSE06's lowest. rev-vdW-DF2 relaxed only r²SCAN+rVV10's lowest, or failing that HSE06's. Each of these three functionals has its own lattice, which is held. Forces were brought under 0.025 eV/Å. The charges from −2 to +2 were tried. The screened hybrid is a single point on HSE06's structure. It is r²SCAN with a share of exact exchange that follows the sheet's calculated screening, from 6% at short range to 100% at long range. Spin–orbit coupling is only in the values that name it, which are single points with any moment along the normal. Each listed charge's lowest state in the main cell was tested by our DFT code's search for lower electronic states. A charged cell is corrected to a lone defect by our own form of the dielectric-slab correction (after Komsa and others, Phys. Rev. X 4, 031044), with r²SCAN+rVV10's static polarisabilities and the far atoms' potentials. The large cell has 243 sites.", "lab_check_and_known_error": "This kind missed its lab check for levels, sites and ionisation energies, and passed it for the type of doping. The levels were measured by tunnelling in Mo and W dichalcogenides on substrates, while these sheets are free, and are themselves uncertain by 0.1 to 0.35 eV. With spin–orbit shifts added, HSE06's one-electron levels missed 21 measured depths by 0.30 eV on average (14% of the gap, against a mark of 10%), mostly by being shallower, and ordered 87% of clearly different pairs rightly. Its charge transition levels missed 12 by 0.29 eV (15%), the screened hybrid's by 0.27 (14%), and both ordered only 55% rightly. HSE06 had the measured type of doping in 24 of 26 cases, and the site, shape or spin in 10 of 14, some of them measured on thicker crystals, and two hosts' ionisation energies missed by 3% on average. Before doubtful measurements were set aside those were 25 of 29, 10 of 15 and, for three hosts, 6%. No formation energy was checked against a measurement. In r²SCAN+rVV10, and mostly in Mo and W dichalcogenides, a cell about twice as large moved formation energies and levels by 0.02 eV on average (under 1% of the mean energy or gap), though a shallow carrier's can move by 0.2. In that functional VASP repeated 49 formation energies to 0.02 eV on average (0.7% of their mean size), and 99 levels to under 0.01 eV (0.3% of the gap). In 59 cases from across this kind, a search with three times the starts found an HSE06 state that was over 0.1 eV lower (4% of a typical gap) at 10 of 195 charges, by up to 0.85 eV, though at none in a Mo or W dichalcogenide.", "definitions": "A defect counts as named while its guests stay near their sites and no other atom leaves its own by most of a bond. Other defects of the same atoms, such as swaps, weren't searched in full. Charge transition levels are thermodynamic, between the lowest shapes and spins found at each charge, and include the weakly screened energy of charging a sheet in vacuum. Of the band gaps, only the screened hybrid's and G₀W₀'s have that energy too, so a level just beyond another method's edge (a negative depth) can be inside a free sheet's gap. The screened hybrid's depths can be a few tenths of an eV too large, as its gap is mostly wider than G₀W₀'s and lacks spin–orbit coupling. A substrate or a dielectric would narrow the gap, and make donors and acceptors shallower. A carrier spreads over the cell if its mean weight on the outer half of the atoms is over 60% of that on all. A charge that is only such a carrier isn't counted, and a method that doesn't hold a charge has no value for its levels. A defect that is positive at mid-gap acts as a donor, and one that is negative as an acceptor, while a neutral one may still be a deep trap. There two charges are given where a level lies within 0.1 eV, and a neutral defect's spread carrier counts as given up. The screening length is 2π times the in-plane polarisability. One-electron levels are Kohn–Sham eigenvalues above that method's valence band, aligned by the far atoms with no charge correction. They're among the ten bands on either side of the last filled one, less those that spread over the cell. Without spin or spin–orbit coupling each holds two electrons. HSE06's solid reservoirs have r²SCAN+rVV10's cells, which are scaled to its own minimum unless they hold layers, chains or molecules. In a limit that is rich in one of the host's elements, the monolayer sets the other's, and no further compound is considered. A method in which the monolayer is unstable against its elements has no such limits. Heights count from the bent sheet, and nearest atoms are in Å from the defect's middle, with z along the normal. Moments are Hirshfeld's. A small v is a vacancy.", "notes": ["At the charge +2 a relaxation of the main cell gave no result in r²SCAN+rVV10, so a state or a level may be missing.", "At the charge -1, r²SCAN+rVV10 didn't hold a further electron at the defect.", "At the charge -2, r²SCAN+rVV10 didn't hold a further electron at the defect."], "host_values": {"lattice_constants_Å": {"HSE06": [3.281], "r²SCAN+rVV10": [3.304], "rev-vdW-DF2": [3.304]}, "bonds_in_HSE06_Å": {"Mo–Se": [2.51]}, "band_gap_eV": {"HSE06": 1.98, "screened hybrid": 2.44, "r²SCAN+rVV10": 1.57, "rev-vdW-DF2": 1.49, "r²SCAN+rVV10 with spin–orbit coupling": 1.46, "G₀W₀ from r²SCAN, on HSE06's structure": 2.18}, "valence_band_from_the_vacuum_eV": {"HSE06": -5.72, "screened hybrid": -5.99, "r²SCAN+rVV10": -5.58, "rev-vdW-DF2": -5.53, "r²SCAN+rVV10 with spin–orbit coupling": -5.48}, "static_screening_length_in_r²SCAN+rVV10_Å": 49.5, "carriers_trapped_by_the_perfect_sheet": {"about": "In the same cells and methods, the sheet with no defect was searched for a pair of holes or of electrons that traps itself, from joined atoms and broken bonds, and in HSE06 for a single carrier, from a few distortions. A positive depth means that they are lower trapped than in the band, and a negative one that the state is metastable. No barrier to trapping was calculated, and none of this was checked against a measurement.", "states": [{"carriers": "an electron", "structure_in_HSE06": "No bond is made or broken. The largest moment is 0.53 μB, on Mo.", "transition": "(0/-1)", "below_the_conduction_band_eV": {"HSE06": -0.29, "screened hybrid": -0.07}}]}, "formation_energy_eV_per_formula_unit": {"HSE06": -2.31, "r²SCAN+rVV10": -2.05, "rev-vdW-DF2": -1.85}}, "formation_energy_when_neutral_eV": {"caution": "Some of these results are doubtful; see the notes after them.", "from bcc K": {"HSE06": -0.44, "r²SCAN+rVV10": -0.8, "rev-vdW-DF2": -0.55, "r²SCAN+rVV10 in the large cell": -0.79}, "notes_on_the_results": {"caution": ["The defect overlaps its images, so this value depends on the cell's size. In r²SCAN+rVV10 it moves by +0.16 eV from Γ to the zone's boundary. In r²SCAN+rVV10, rev-vdW-DF2 and r²SCAN+rVV10 in the large cell a carrier spreads over the cell, unlike in HSE06."]}}, "energy_released_as_the_free_neutral_atom_joins_the_sheet_eV": {"HSE06": 1.28, "r²SCAN+rVV10": 1.72, "rev-vdW-DF2": 1.38, "r²SCAN+rVV10 in the large cell": 1.71}, "charge_with_the_Fermi_level_at_mid_gap": {"HSE06": "+1", "screened hybrid": "+1", "r²SCAN+rVV10": "+1", "rev-vdW-DF2": "+1"}, "charges_stable_within_the_gap": {"HSE06": [1, 0], "screened hybrid": [1, 0]}, "charge_transition_levels": [{"transition": "(+1/0)", "caution": "Some of these results are doubtful; see the notes after them.", "from_the_vacuum_eV": {"HSE06": -4.18, "screened hybrid": -4.21, "r²SCAN+rVV10": -4.35, "rev-vdW-DF2": -4.36, "r²SCAN+rVV10 with spin–orbit coupling": -4.35, "r²SCAN+rVV10 in the large cell": -4.3}, "above_the_valence_band_eV": {"HSE06": 1.55, "screened hybrid": 1.78, "r²SCAN+rVV10": 1.23, "rev-vdW-DF2": 1.17, "r²SCAN+rVV10 with spin–orbit coupling": 1.13, "r²SCAN+rVV10 in the large cell": 1.28}, "below_the_conduction_band_eV": {"HSE06": 0.43, "screened hybrid": 0.66, "r²SCAN+rVV10": 0.34, "rev-vdW-DF2": 0.32, "r²SCAN+rVV10 with spin–orbit coupling": 0.33, "r²SCAN+rVV10 in the large cell": 0.29}, "notes_on_the_results": {"caution": ["The defect overlaps its images, so this value depends on the cell's size. In r²SCAN+rVV10 it moves by +0.16 eV from Γ to the zone's boundary. In r²SCAN+rVV10, rev-vdW-DF2, r²SCAN+rVV10 with spin–orbit coupling and r²SCAN+rVV10 in the large cell a carrier spreads over the cell, unlike in HSE06."]}}], "agreement_of_the_methods": "HSE06, r²SCAN+rVV10 and rev-vdW-DF2 agree on the sign of the formation energy from the elements, and span 0.36 eV, or 45% of the largest. HSE06, screened hybrid, r²SCAN+rVV10 and rev-vdW-DF2 agree on its charge at mid-gap. From the vacuum, the 4 functionals' (+1/0) levels span 0.18 eV, or 9% of HSE06's gap.", "states": [{"charge": 1, "method": "HSE06", "net_spin_μB": 0, "structure": "One K lies 2.75 Å beyond the sheet's outer plane of atoms, in line with a site of Mo along the normal, with 3 Se at 3.35 Å.", "Bader_charges_e": ["K +0.92"], "one_electron_levels_in_the_gap_eV": {"HSE06": [], "r²SCAN+rVV10 with spin–orbit coupling": []}, "charge_correction_eV": 1.08, "nearest_atoms": ["K 0.00 0.00 4.41", "Se 1.65 -0.95 1.66", "Se -1.66 -0.95 1.66", "Se 0.00 1.91 1.66", "Mo 0.00 0.00 0.02"], "next_states_found": [{"higher_by_eV": {"HSE06": 0.03}, "net_spin_μB": 0, "structure": "One K lies 2.78 Å beyond the sheet's outer plane of atoms, in a hollow, with 3 Se at 3.37 Å."}]}, {"charge": 0, "method": "HSE06", "net_spin_μB": 1, "structure": "One K lies 2.58 Å beyond the sheet's outer plane of atoms, in line with a site of Mo along the normal, with 3 Se at 3.23 Å and 1 Mo at 4.22 Å.", "largest_moments_μB": ["Mo 0.44", "Mo 0.08", "Mo 0.08", "Mo 0.08", "Mo 0.06", "Mo 0.06", "Mo 0.06"], "Bader_charges_e": ["K +0.89"], "one_electron_levels_in_the_gap_eV": {"HSE06": ["1.66: up, filled, 80% on Mo, 19% on Se"], "r²SCAN+rVV10 with spin–orbit coupling": []}, "nearest_atoms": ["K 0.00 0.00 4.24", "Se 0.00 1.92 1.64", "Se 1.67 -0.96 1.64", "Se -1.67 -0.96 1.64", "Mo 0.00 0.00 0.02"], "next_states_found": [{"higher_by_eV": {"HSE06": 0.04}, "net_spin_μB": 1, "structure": "One K lies 2.61 Å beyond the sheet's outer plane of atoms, in a hollow, with 3 Se at 3.25 Å."}]}], "lowest_neutral_shapes_of_the_search": [{"method": "r²SCAN+rVV10, roughly, in the small cell", "above_the_lowest_eV": 0.0, "net_spin_μB": 1, "structure": "One K lies 2.52 Å beyond the sheet's outer plane of atoms, in line with a site of Mo along the normal, with 3 Se at 3.18 Å and 1 Mo at 4.17 Å."}, {"method": "r²SCAN+rVV10, roughly, in the small cell", "above_the_lowest_eV": 0.04, "net_spin_μB": 1, "structure": "One K lies 2.52 Å beyond the sheet's outer plane of atoms, in a hollow, with 3 Se at 3.17 (×2) and 3.22 Å."}], "run_times": ["r²SCAN+rVV10 single point in our DFT code (48 atoms): 16 s on 4 vCPUs (AMD EPYC).", "r²SCAN+rVV10 rough relaxations of the search, up to eight in turn, in our DFT code, 13 runs (49 atoms): 120 to 6,144 s each on 4 vCPUs (AMD EPYC, Intel Xeon).", "relaxations with a learned potential, and not DFT (49 atoms): 10 s on one shared H100.", "relaxations with the learned potential PET-MAD, and not DFT (49 atoms): 65 s on 16 vCPUs (Intel Xeon).", "r²SCAN+rVV10 single point in our DFT code, 4 runs (108 to 109 atoms): 37 to 112 s each on 16 vCPUs (AMD EPYC).", "r²SCAN+rVV10 relaxation in our DFT code, 10 runs (109 atoms): 42 to 778 s each on 16 vCPUs (AMD EPYC, Intel Xeon).", "HSE06 single point in our DFT code (108 atoms): 18 s on one H200.", "HSE06 relaxation in our DFT code, 2 runs (109 atoms): 16 to 29 s each on one H100.", "HSE06 relaxation in our DFT code, 4 runs (109 atoms): 13 to 32 s each on one H200.", "HSE06 search for a lower electronic state in our DFT code, 2 runs (109 atoms): 50 to 66 s each on one H200.", "HSE06 search for a lower electronic state in our DFT code, 2 runs (109 atoms): 56 to 72 s each on one H100.", "r²SCAN+rVV10 search for a lower electronic state in our DFT code, 4 runs (109 atoms): 275 to 1,131 s each on 16 vCPUs (AMD EPYC, Intel Xeon).", "screened hybrid single point in our DFT code (108 atoms): 23 s on one H200.", "screened hybrid single point with a search for a lower electronic state in our DFT code, 2 runs (109 atoms): 43 to 136 s each on one H200.", "rev-vdW-DF2 single point in our DFT code (108 atoms): 30 s on 16 vCPUs (AMD EPYC).", "rev-vdW-DF2 relaxation with a search for a lower electronic state in our DFT code, 2 runs (109 atoms): 47 to 155 s each on 16 vCPUs (AMD EPYC).", "r²SCAN+rVV10 spin–orbit single point in our DFT code (108 atoms): 14 s on one H200.", "r²SCAN+rVV10 spin–orbit single point with a search for a lower electronic state in our DFT code, 2 runs (109 atoms): 20 to 84 s each on one H200.", "r²SCAN+rVV10 single point in our DFT code (243 atoms): 17 s on one H200.", "r²SCAN+rVV10 relaxation in our DFT code (244 atoms): 27 s on one H200.", "r²SCAN+rVV10 relaxation in our DFT code (244 atoms): 36 s on one H100."]}